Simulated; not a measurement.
{"formula": "TaRuPt2", "space_group": "I4/mmm", "property": "Bader charges", "method": {"name": "r²SCAN, with Bader's analysis of the density", "program": "our DFT code", "known_error": "In our tests on over 100 crystals, our DFT code's and VASP's mean charges of an element differed by 0.01 e in the median, and by about 0.3 e at most, in perchlorates, where our DFT code's match a calculation with all the electrons."}, "notes": ["A Bader charge is not an oxidation state: in a salt it's usually smaller, and in an alloy it also counts how the atoms share the space.", "Our own script averages the atoms' charges, and gives any maximum of the density on a bond between two like atoms of a non-metal or metalloid to those atoms.", "Electrons between the atoms, as in an electride, count as an atom's unless the density has a maximum there.", "The values leave out spin–orbit coupling.", "The remaining notes are on the crystal's structure and ground state.", "The magnetic orders were compared without spin–orbit coupling, which is strong on Ru, and can change which is lowest.", "r²SCAN can give a metal moments that are too large, or that the real one lacks, and can choose the wrong order."], "values": {"mean_charges_e": {"Ta": 1.69, "Ru": -0.15, "Pt": -0.77}, "mean_basin_volumes_Å3": {"Ta": 12.0, "Ru": 14.8, "Pt": 17.1}}, "structure": {"cell": {"a": 3.869, "c": 8.137}, "sites": [["Ta", "2a", 0, 0, 0], ["Ru", "2b", 0, 0, 0.5], ["Pt", "4d", 0, 0.5, 0.25]], "relaxed_in": "r²SCAN", "starting_structure": "a calculated one from the Alexandria database"}, "ground_state": {"method": "r²SCAN", "program": "our DFT code", "energy_above_hull_meV_per_atom": 79, "magnetic_order": "ferromagnetic"}, "run_times": {"this_property": ["Our DFT code, r²SCAN single point with Bader charges (4 atoms, 3,456 k-points, spin-polarised): 1.9 min on 4 vCPUs (Intel Xeon)."]}}